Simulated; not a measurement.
{"formula": "Zr2V3Ni", "space_group": "R-3m", "property": "orbital make-up of the electronic states", "method": {"name": "r²SCAN, with Löwdin's projections of the states", "program": "our DFT code", "known_error": "In our tests on 61 crystals, our DFT code and VASP agreed within 0.05 eV on a centre and 1 point on a share nine times in ten, but another choice of orbitals often changes a share by 10 to 60% of itself, and typically moves a centre by 0.1 eV, or by 0.3 for an early metal's d and 0.7 for a metal's p."}, "notes": ["Our DFT code projects the states on free atoms' orbitals, made orthogonal by Löwdin's method, and our own script averages over energy, so counts and shares are approximate.", "A shell's centre is the mean energy of the middle 80% of its filled states, over all its element's atoms, and its marks are the means around their 10% and 90% points. Its count includes its share of the bonds, so a formally empty shell has one too.", "Energies are from the Fermi level, and states are counted down to −12 eV, or −17 for Zr 4d and V 3d. A shell may have gaps between its marks, so its centre is a mean and needn't be a level. Weight in a distant band can pull a mark far out, and the centre too.", "Densities of states are of both spins, and are converged to about 5%, except beside narrow peaks and in dips. Those at the Fermi level are averaged over about 0.1 eV, so beside a steep edge they take in its tail.", "The rest of the states lies in shells that aren't named, such as most elements' outer s, or in no orbital, as between the atoms. Most metals' empty p shells aren't projected on, so their neighbours' counts and shares take in part of that weight."], "caution": "The crystal's structure or ground state is in some doubt; see the notes after the results.", "structure": {"cell": {"a": 5.064, "c": 12.911}, "sites": [["Zr", "6c", 0, 0, 0.3733], ["V", "9d", 0.5, 0, 0.5], ["Ni", "3a", 0, 0, 0]], "relaxed_in": "r²SCAN", "starting_structure": "a calculated one from the Alexandria database"}, "values": {"filled_shells": {"Zr 4d": {"electrons_per_atom": 3.2, "centre_eV": -1.63, "lower_mark_eV": -3.5, "upper_mark_eV": -0.4}, "V 3d": {"electrons_per_atom": 4.0, "centre_eV": -1.34, "lower_mark_eV": -3.1, "upper_mark_eV": -0.3}, "Ni 3d": {"electrons_per_atom": 8.7, "centre_eV": -2.46, "lower_mark_eV": -3.2, "upper_mark_eV": -1.4}}, "states_at_the_fermi_level_per_eV_per_atom": 0.98, "mean_states_per_eV_per_atom_in_ranges_from_the_fermi_level": {"−1.5 to 0 eV": 1.47, "−0.3 to 0 eV": 1.0, "0 to 0.3 eV": 1.02, "0 to 1.5 eV": 1.01}, "shares_at_the_fermi_level_percent": {"V 3d": 58, "Zr 4d": 23, "Ni 3d": 10, "the rest": 10}, "states_at_the_fermi_level_per_eV_per_atom_of_its_element": {"Zr 4d": 0.66, "V 3d": 1.13, "Ni 3d": 0.58}}, "ground_state": {"method": "r²SCAN", "program": "our DFT code", "energy_above_hull_meV_per_atom": 35, "magnetic_order": "antiferromagnetic", "kind_of_order_is_decided_in_this_method": false}, "notes_on_the_results": {"notes": ["Within 1.5 eV of the Fermi level the density of states, per eV and atom and averaged over about 0.1 eV, is highest (1.79) at −0.90 eV. Within 1.5 eV of the Fermi level it is lowest (0.38) at +1.45 eV.", "The remaining notes are on the crystal's structure and ground state.", "The magnetic order is undecided, since the lowest states are too close to rank with confidence. DFT often gives a metal weak moments that the real one lacks, so this one's may not be real.", "In its magnetic order, a distortion strains the crystal by up to 0.2% and shifts atoms by up to 0.01 Å, which is averaged out in the structure that is given."]}, "run_times": {"this_property": ["Our DFT code, r²SCAN single point with density of states (12 atoms, 320 k-points, 1,800-point k-mesh for the density of states, spin-polarised): 3.1 min on 16 vCPUs (AMD EPYC)."]}}